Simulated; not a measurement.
{"formula": "BaHg2ZnF8", "space_group": "P2/m", "property": "spin–orbit splittings at the band edges", "method": {"name": "r²SCAN with spin–orbit coupling", "program": "dft", "known_error": "In our tests on 11 semiconductors with no atom heavier than tellurium, r²SCAN's split-off energies were typically 5% under the measured ones (in Carrier and Wei, arXiv:cond-mat/0403409), while its gaps are usually too narrow, and its spin splittings have had only one test against measurement (Sakano et al., arXiv:1205.3005)."}, "notes": ["The bands, and so the gap, were made self-consistent with spin–orbit coupling, with no atom moved.", "The crystal has an inversion, which with time reversal keeps every level twofold, so no band's spins are split.", "Coordinates of k are in the reciprocal axes of the conventional cell.", "The remaining notes are on the crystal's structure and ground state.", "The gap of a halide in r²SCAN is typically 25 to 35% too narrow, by our tests."], "structure": {"cell": {"a": 4.572, "b": 7.529, "c": 5.379, "beta": 89.92}, "sites": [["Ba", "1a", 0, 0, 0], ["Hg", "2l", 0.5, 0.2701, 0.5], ["Zn", "1b", 0, 0.5, 0], ["F", "2m", 0.4775, 0, 0.7393], ["F", "2n", 0.3493, 0.5, 0.7671], ["F", "4o", 0.127, 0.2957, 0.2323]], "relaxed_in": "r²SCAN", "starting_structure": "a calculated one from the Alexandria database"}, "values": {"r²SCAN_gap_without_the_coupling_eV": 2.23, "r²SCAN_gap_with_the_coupling_eV": 2.16, "valence_top_at": "near k = (0.04, 0.5, −0.04)", "conduction_bottom_at": "Γ", "valence_spin_splitting_meV": 0, "valence_spin_splitting_coefficient_α_eV_Å": 0, "conduction_spin_splitting_meV": 0, "conduction_spin_splitting_coefficient_α_eV_Å": 0}, "ground_state": {"method": "r²SCAN", "program": "dft", "energy_above_hull_meV_per_atom": 78, "magnetic_order": "none"}, "notes_on_the_results": {"notes": ["Without the coupling, neither edge is a threefold level that lies clear of the other bands, so no split-off energy is given."]}, "run_times": {"this_property": ["r²SCAN+SOC single point with band energies (12 atoms, 48 k-points, with a search for the band edges over many further k-points): 12 s on 16 vCPUs (Intel Xeon)."]}}